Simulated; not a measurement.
{"molecule": "InOCl", "what": "The cross section and rate for the ionisation of chlorooxoindium by electrons, with its polarisability, in the gas", "formula": "ClInO", "about": "Each species is calculated as one molecule in vacuum, in its lowest form found. Molecules are chosen to fill series, and some have never been made.", "series": ["The ions of MOCl, in the gas", "The ions of In(O)X, in the gas"], "method": {"structure": "The lowest form found of the neutral, a singlet, from starts that the learned potential OrbMol-v2 proposed. It was relaxed in ωB97X-D3(BJ), in PySCF.", "cross_section": "The binary-encounter-Bethe (BEB) model of Kim and Rudd (Phys. Rev. A 50, 3954), a formula with no fitted constant, on the binding and kinetic energies of Hartree–Fock orbitals from PySCF 2.15.1. Those are in def2-TZVP. The level with the largest share (99%) of the orbital that ωB97X-D3(BJ)'s ion lacks is moved to ωB97M-V's vertical ionisation energy, as is any that lies above that, and the others keep Hartree–Fock's energies, which are often too deep. The rates depend strongly on those levels, so they're rougher than the peak. It's the total over all the ions that a collision gives, but leaves out excitation followed by autoionisation. Orbitals of like energies are listed together. Atoms beyond Ne have that basis uncontracted, and SBKJC core potentials, after Huo and Kim (Chem. Phys. Lett. 319, 576). Ionisation from those cores is left out.", "on_G₀W₀'s_levels": "The same sum, on ωB97X-D3(BJ)'s orbitals in that basis, with their binding energies from PySCF's G₀W₀ (density-fitted, by analytic continuation), and with no level moved. Each estimates a band of the photoelectron spectrum, without spin–orbit coupling, though beyond about 20 eV a real band often breaks up into satellites. Levels that DFT puts deeper than 40 eV only keep DFT's energies, and are marked so. A level's make-up is Löwdin's, in the free atoms' orbitals.", "dipole_and_polarisability": "ωB97M-V without its VV10 term, in PySCF, with all electrons in x2c-TZVPPall and diffuse functions. The polarisability is the electronic part alone, from the dipole in small static fields."}, "checks_against_measurements": ["On 13 measured peak cross sections of main-group molecules (etchants, CO2 and halides of Si, Ga, Ge and Sn), BEB on Hartree–Fock's levels is off by a mean of 1.54 Å² (20.6%), and it misses the limits that were set beforehand (20% in values, 50% in their differences, and 85% of those with the right sign). Its mean signed error is -9.8%, and its largest is 3.71 Å². Its differences between related molecules are 38% off, and 10 of the 11 that are clearly not zero have the right sign. On those 13, BEB on G₀W₀'s levels is off by 22.7%, and misses the limits too. On 7 more (alcohols, oxides of nitrogen and C2H2), which are too few to judge, the two are off by 12.5% and 20.6%, or 16.1% and 19.5% with a rough value for SiMe4.", "The rates, and the cross sections away from the peak, aren't checked.", "On 240 measured photoelectron bands up to 20 eV, of 50 small closed-shell molecules with no metal (matched in order), G₀W₀ is off by a mean of 0.24 eV (1.6%) and at most 1.0 eV, which passes the limit of 3% that was set beforehand. On 58 measured first bands of closed shells, many with heavy atoms, G₀W₀ is off by a mean of 0.15 eV (1.3%) and at most 0.5 eV, which passes the limit of 3% that was set beforehand. Radicals' aren't checked.", "On 16 measured polarisabilities (of hydrides, halides, three metallocenes and OsO4), ωB97M-V is off by a mean of 0.31 Å³ (3.6%), which passes the limit of 6% that was set beforehand, as do its trends. It had no case like this one, so this counts as unchecked."], "vertical_ionisation_energy_eV": {"ωB97M-V": 9.54, "PBE0-D3(BJ)": 9.51, "r²SCAN-D4": 9.63, "B2GP-PLYP-D3(BJ)": 9.85, "CCSD(T)": 9.86}, "Hartree–Fock_orbitals_[binding_eV,kinetic_eV,electrons]": [[11.3, 56.8, 4, "moved to the ionisation energy"], [11.7, 48.6, 2], [13.6, 23.4, 4], [15.4, 25.3, 2], [27.6, 100.8, 2], [29.5, 122.7, 8], [30.3, 30.0, 2], [33.2, 80.8, 2], [98.9, 89.6, 6], [146.2, 59.7, 2], [558.0, 794.8, 2]], "BEB_cross_section_Å²": {"10 eV": 0.0904, "12 eV": 0.529, "15 eV": 1.52, "20 eV": 3.49, "30 eV": 5.91, "50 eV": 8.21, "70 eV": 8.82, "100 eV": 8.73, "200 eV": 7.23, "500 eV": 4.46, "1000 eV": 2.77}, "its_peak": {"eV": 80, "Å²": 8.86}, "BEB_rate_coefficient_for_Maxwellian_electrons_m³_per_s": {"kT = 2 eV": {"value": 2.8e-16, "with_the_methods'_highest_and_lowest_ionisation_energies": [2.3e-16, 2.8e-16]}, "kT = 3 eV": {"value": 2.1e-15, "with_the_methods'_highest_and_lowest_ionisation_energies": [1.9e-15, 2.1e-15]}, "kT = 5 eV": {"value": 1.3e-14, "with_the_methods'_highest_and_lowest_ionisation_energies": [1.2e-14, 1.3e-14]}, "kT = 10 eV": {"value": 6.2e-14, "with_the_methods'_highest_and_lowest_ionisation_energies": [6e-14, 6.2e-14]}}, "on_G₀W₀'s_levels": {"G₀W₀_levels_[binding_eV,kinetic_eV,electrons,make-up]": [[9.9, 57.4, 4, "88% O 2p"], [11.5, 51.0, 2, "64% O 2p"], [12.9, 23.7, 4, "93% Cl 3p"], [14.8, 26.2, 2, "64% Cl 3p, 25% In 5s"], [23.7, 103.0, 2, "59% In 4d, 23% O 2s"], [25.8, 29.0, 2, "69% Cl 3s"], [26.2, 121.2, 8, "100% In 4d"], [28.3, 79.4, 2, "46% O 2s, 36% In 4d"], [86.6, 89.8, 6, "100% In 4p", "DFT's"], [129.8, 60.5, 2, "100% In 4s", "DFT's"], [521.9, 794.0, 2, "100% O 1s", "DFT's"]], "BEB_cross_section_Å²": {"10 eV": 0.0184, "12 eV": 0.434, "15 eV": 1.56, "20 eV": 3.6, "30 eV": 6.23, "50 eV": 8.7, "70 eV": 9.34, "100 eV": 9.25, "200 eV": 7.67, "500 eV": 4.73, "1000 eV": 2.94}, "its_peak": {"eV": 80, "Å²": 9.39}, "BEB_rate_coefficient_for_Maxwellian_electrons_m³_per_s": {"kT = 2 eV": 2.5e-16, "kT = 3 eV": 2e-15, "kT = 5 eV": 1.3e-14, "kT = 10 eV": 6.5e-14}, "agreement": "Its first level, at 9.89 eV, is 4% above ωB97M-V's vertical ionisation energy. Its peak is 6% above that on Hartree–Fock's levels, and its rate at kT = 3 eV is 3% below theirs."}, "in_ωB97M-V": {"dipole_moment_D": 3.4, "mean_polarisability_Å³": 7.88}, "atoms_in_ωB97X-D3(BJ)_Å": "In 0.000 0.000 0.000; O 1.703 -0.156 0.626; Cl -2.108 0.193 -0.775", "run_times": ["ωB97X-D3(BJ) relaxations of a neutral species, with its vibrations, and its single points in four functionals and with spin–orbit coupling, and its ions at that structure, its Hartree–Fock orbitals and its dipole in small fields, in PySCF (3 atoms): 179 s on 4 vCPUs (AMD EPYC).", "ωB97X-D3(BJ) single points of a neutral and its cation, with the neutral's Hartree–Fock orbitals and G0W0 levels, in PySCF (3 atoms): 22 s on 4 vCPUs (AMD EPYC)."]}